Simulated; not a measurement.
{"formula": "Ni8Ru", "space_group": "I4/mmm", "property": "magnetocrystalline anisotropy and orbital moments", "method": {"name": "r²SCAN with spin–orbit coupling, in the projected form, by second variation, summed by tetrahedra, without the spins' canting", "program": "dft", "known_error": "On 20 ferromagnetic metals in our tests, given their measured structures and orders, it had the measured easy direction for 16 and the anisotropy constant within a factor of two for 10, but another order can reverse its sign. r²SCAN has no unique form for spins that can tilt. On 60 random magnets with small cells, in the DFT code but with smearing, older PAW data and coarser k-meshes, the spin–orbit part in its multicollinear form, which we trust less, differed from the projected form's by a median of 21%, and had the other sign for 6."}, "notes": ["The anisotropy field is 2K/M, the magnetic hardness is √(K/μ₀M²), and the bound on the energy product is for a coercivity as large as that field.", "The anisotropy is for 0 K, and includes the dipolar energy. We haven't tested the orbital moments against measurements.", "An element's sites are numbered as they come in the structure.", "The remaining notes are on the crystal's structure and ground state.", "r²SCAN can give a metal moments that are too large, or that the real one lacks, and can choose the wrong order."], "caution": "The crystal's structure or ground state is in some doubt; see the notes after the results.", "values": {"anisotropy_constant_MJ_per_m3": 0.34, "anisotropy_energy_meV_per_magnetic_atom": 0.023, "easy_axis": "c", "direction_is_clear_of_the_k_point_error": true, "anisotropy_field_T": 0.93, "magnetic_hardness_parameter": 0.71, "bound_on_the_energy_product_kJ_per_m3": 171, "spin_magnetisation_T": 0.93, "orbital_moments_μB": {"spins along c": {"Ni1": 0.053, "Ni2": 0.048, "Ru": 0.053}, "spins along a": {"Ni1": 0.05, "Ni2": 0.053, "Ru": 0.056}}}, "structure": {"cell": {"a": 7.476, "c": 3.541}, "sites": [["Ni", "8h", 0.3318, 0.3318, 0], ["Ni", "8i", 0.3356, 0, 0], ["Ru", "2a", 0, 0, 0]], "relaxed_in": "r²SCAN", "starting_structure": "a calculated one from the Alexandria database"}, "ground_state": {"method": "r²SCAN", "program": "dft", "energy_above_hull_meV_per_atom": 35, "magnetic_order": "ferromagnetic"}, "notes_on_the_results": {"notes": ["Spin–orbit coupling is added to the collinear state by second variation. In r²SCAN the spin moments within atomic spheres are Ni1 0.85, Ni2 0.85, Ru 1.58 μB. The magnetic atoms are taken to be those of Ni1, Ni2 and Ru.", "The easy axis is c. Spins at right angles to it, along a, cost 0.0235 meV per magnetic atom more, so K = 0.342 MJ/m³, to within about 0.033 from the k-points and how they are summed.", "In meV per magnetic atom, the energy along a less that along c is made of +0.0265 from spin–orbit coupling in second variation with smearing, −0.0032 from removing the smearing and +0.0001 from the dipolar fields between the atoms (without a sample's shape). Half the change in each element's spin–orbit energy is Ni +0.0030, Ru +0.0226. That splits what two elements cause together equally between them, and would add up to the first part if second order were exact.", "Orbital moments are means over a site's atoms, projected on orthogonalised (Löwdin) atomic orbitals, in second variation, and positive where parallel to the atom's spin.", "The dipolar part is summed over the spin density of the run without spin–orbit coupling. It leaves out each atom's field on itself, taking an atom to be all the points that lie nearest to it.", "In its projected form, r²SCAN sees the spin density only along the direction that is being tested, so a tilt of the spins away from that direction has no exchange field. Symmetry lets the spins cant when they lie along some of these directions. The projected form leaves out the energy of that canting, which can exceed the whole anisotropy, and reverse its sign.", "The finest k-mesh has 3,000 points. The directions' energies are summed on it by tetrahedra, which have no smearing but converge more slowly with the k-mesh. The density, the spin and orbital moments and the elements' shares have a Gaussian smearing of 0.1 eV. The PAW data and the cutoff, of 528 eV, are the defaults of the DFT code.", "The remaining notes are on the crystal's structure and ground state.", "The ground state leaves out spin–orbit coupling, which is strong on Ru, and can change or remove the moments, and with them the order and any gap."]}, "run_times": {"this_property": ["r²SCAN single point (9 atoms, 375 k-points, spin-polarised): 16 s on 4 vCPUs (Intel Xeon).", "NumPy and SciPy, dipolar sum over the spin density: 3 s on 4 vCPUs (Intel Xeon).", "r²SCAN single point with force-theorem magnetic anisotropy, continued from the converged state (9 atoms, 375 k-points, 3,000-point k-mesh for the non-self-consistent bands, spin-polarised): 2.3 min on 4 vCPUs (Intel Xeon).", "Together these used 11 vCPU-minutes."]}}